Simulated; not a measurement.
{"formula": "Sr2CrN3", "space_group": "P-1", "property": "vacancy", "of": {"defect": "Cr vacancy", "charge": 0}, "method": {"name": "r²SCAN supercell, relaxed in a fixed cell", "program": "dft", "known_error": "In 25 pure metals the vacancy's energy was 0.3 eV from the measured one on average and up to 1.1 eV off, and five vacancies other than O's in compounds with a gap were 0.2 to 1.1 eV too low; no alloy or metallic compound was checked, and of magnetic compounds only two oxides, whose O vacancies were 0.3 and 0.9 eV too high."}, "notes": ["It is in a supercell of 72 atoms that repeats every 10.3 Å.", "In the compound the chemical potential of Cr is at most its element's, and wherever it is lower, the vacancy costs less by as much.", "Only the neutral defect was calculated, though in a crystal with a gap a charged one may cost less."], "caution": "Some of these results are doubtful; see the notes after them.", "values": {"formation_energy_with_its_atom_put_in_its_element_eV": 4.91, "the_same_with_no_atom_moved_eV": 9.63, "element_as": "antiferromagnetic bcc Cr (space group Im-3m)", "change_of_net_moment_muB": 2.0}, "structure": {"cell": {"a": 5.716, "b": 5.952, "c": 6.644, "alpha": 72.94, "beta": 67.99, "gamma": 64.38}, "sites": [["Sr", "2i", 0.0839, 0.1851, 0.1699], ["Sr", "2i", 0.3416, 0.557, 0.3032], ["Cr", "2i", 0.3617, 0.0575, 0.6819], ["N", "2i", 0.1327, 0.3542, 0.7372], ["N", "2i", 0.3089, 0.9163, 0.4923], ["N", "2i", 0.4003, 0.8377, 0.909]], "relaxed_in": "r²SCAN", "starting_structure": "a measured one from the Crystallography Open Database"}, "ground_state": {"method": "r²SCAN", "program": "dft", "energy_above_hull_meV_per_atom": 0, "magnetic_order": "none"}, "notes_on_the_results": {"notes": ["Those differ slightly, which adds to the error of any difference between the runs, and can by itself fail a check.", "Relaxing moves the nearest atoms: 4 N by between 0.39 Å inwards and 0.26 Å outwards. That counts only the distance from the site, and the whole move is up to 2.21 Å. The distances that shorten by 0.4 Å or more, to under 3.6 Å, are 1 N–N from 2.88 to 1.25 Å, 1 N–Sr from 3.07 to 2.62 Å, 1 N–Sr from 4.61 to 2.67 Å, 1 N–Sr from 3.76 to 3.12 Å, 1 N–Sr from 4.93 to 3.37 Å, 1 N–Sr from 5.21 to 3.59 Å and 1 more, which may include new bonds.", "The crystal's gap in r²SCAN is 0.93 eV, and the vacancy leaves 1.0 electrons in it, about 0.4 eV above the valence band.", "A learned potential (PET-OMat) gave DFT its first guess. It also pushed the atoms around this vacancy to look for other minima, and the lowest that it reached in that way led DFT to a higher form. Eight further starting structures for DFT had a new bond between two of the vacancy's anions, or one anion moved into the empty site. One of the first kind gave the lowest form. Also relaxed: the same site from a pushed guess, 0.15 eV higher (its largest move is N's 2.27 Å, its shortest new contact is N–N at 1.22 Å and its highest filled level lies about 0.4 eV above the valence band); the same site from a starting structure with an anion in the empty site, 0.86 eV higher (its largest move is N's 1.92 Å and its shortest new contact is N–N at 1.30 Å); the same site from a starting structure with bonded anions, 1.03 eV higher (its largest move is N's 2.06 Å, its shortest new contact is N–N at 1.40 Å and its highest filled level lies about 0.6 eV above the valence band); the same site from a starting structure with an anion in the empty site, 1.11 eV higher; the same site from a starting structure with an anion in the empty site, 1.16 eV higher; the same site from a starting structure with bonded anions, 1.79 eV higher; the same site from a starting structure with bonded anions, 2.16 eV higher; the same site from the undistorted crystal, 2.43 eV higher; the same site from a starting structure with an anion in the empty site, 2.53 eV higher.", "The remaining notes are on the crystal's structure and ground state.", "At its size, the gap in r²SCAN is typically 20 to 40% too narrow, by our tests, and can be under half the real one."]}, "run_times": {"this_property": ["The learned potential PET-OMat, relaxations of a supercell with a vacancy (71 atoms, 1 defect position): 84 s on 16 vCPUs (AMD EPYC).", "r²SCAN relaxation in a fixed cell, 15 runs (12 k-points): from 46 s (71 atoms, 5 steps) to 3.8 min (71 atoms, spin-polarised, 12 steps) on 16 vCPUs (AMD EPYC), summing to 28 min.", "r²SCAN single point, 26 runs: from 17 s (12 atoms, 288 k-points) to 4.2 min (71 atoms, 48 k-points, spin-polarised) on 16 vCPUs (AMD EPYC), summing to 34 min.", "r²SCAN single point (12 atoms, 72 k-points): 15 s on 4 vCPUs (AMD EPYC).", "r²SCAN single point (71 atoms, 12 k-points, spin-polarised): 4.3 min on 16 vCPUs (AMD EPYC).", "Together these used 18 vCPU-hours.", "Its runs, timed or not, include those on the perfect crystal, but not any shared ones behind its element's energy."]}}